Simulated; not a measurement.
{"formula": "NiCu2", "space_group": "Cmcm", "property": "plasma frequency and Fermi velocity", "method": {"name": "r²SCAN", "program": "The DFT code and BoltzTraP2 26.3.1", "known_error": "In our tests on 28 metals, its plasma frequencies missed the measured ones by 13% in the median and were mostly too high, most of all in the magnets Fe and FeSn, at 1.7 and 2.6 times the measured."}, "notes": ["BoltzTraP2 interpolated the bands from 1269 irreducible k-points. The sums over the Fermi surface are at 300 K, without spin–orbit coupling. The plasma frequency is Drude's, unscreened. All electrons are taken to have one mean free path λ, which isn't calculated. Correlations that make electrons heavier are left out."], "caution": "The crystal's structure or ground state is in some doubt; see the notes after the results.", "structure": {"cell": {"a": 7.477, "b": 4.327, "c": 4.102}, "sites": [["Ni", "4c", 0, 0.1606, 0.25], ["Cu", "8g", 0.1652, 0.6661, 0.25]], "relaxed_in": "r²SCAN", "starting_structure": "a calculated one from the Alexandria database"}, "values": {"plasma_frequency_eV": 5.07, "rms_fermi_velocity_1e5_m_per_s": 5.43, "resistivity_times_mean_free_path_1e-16_ohm_m2": 10.7, "lowest_plasma_frequency_eV": 3.8, "highest_plasma_frequency_eV": 5.61, "resistivity_times_mean_free_path_along_best_axis_1e-16_ohm_m2": 9.11, "resistivity_times_mean_free_path_along_worst_axis_1e-16_ohm_m2": 16.7}, "ground_state": {"method": "r²SCAN", "program": "dft", "energy_above_hull_meV_per_atom": 47, "magnetic_order": "none"}, "notes_on_the_results": {"notes": ["The plasma frequency is 5.61 eV along a, 5.60 along b and 3.80 along c, with a root mean square of 5.07. On their own k-mesh, these sums have 0.37 states per eV and atom at the Fermi level.", "The resistivity times λ is 9.11 × 10⁻¹⁶ Ω m² along a, 9.13 along b and 16.7 along c, with a harmonic mean of 10.7.", "The remaining notes are on the crystal's structure and ground state.", "Another structure of this formula, one from Alexandria in space group P-3m1, lies 26 meV per atom below the crystal."]}, "run_times": {"this_property": ["r²SCAN single point with band energies, 4 runs (6 atoms, 672 k-points): from 24 s (bands at 195 k-points) to 35 s (bands at 320 k-points) on 4 vCPUs (Intel Xeon), summing to 2.0 min.", "r²SCAN single point with band energies, 2 runs (6 atoms, 672 k-points): 9 s (bands at 635 k-points) and 9 s (bands at 634 k-points) on 16 vCPUs (Intel Xeon).", "BoltzTraP2, band interpolation and Boltzmann transport, 3 runs (6 atoms, 8 bands): from 15 s (480 irreducible k-points) to 20 s (195 irreducible k-points) on 4 vCPUs (AMD EPYC), summing to 53 s.", "Together these used 16 vCPU-minutes."]}}